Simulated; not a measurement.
{"formula": "HfZrAu2Ga2", "space_group": "P-6m2", "property": "plasma frequency and Fermi velocity", "method": {"name": "r²SCAN", "program": "The DFT code and BoltzTraP2 26.3.1", "known_error": "In our tests on 28 metals, its plasma frequencies missed the measured ones by 13% in the median and were mostly too high, most of all in the magnets Fe and FeSn, at 1.7 and 2.6 times the measured."}, "notes": ["BoltzTraP2 interpolated the bands from 162 irreducible k-points. The sums over the Fermi surface are at 300 K, without spin–orbit coupling. The plasma frequency is Drude's, unscreened. All electrons are taken to have one mean free path λ, which isn't calculated. Correlations that make electrons heavier are left out."], "caution": "The crystal's structure or ground state is in some doubt; see the notes after the results.", "structure": {"cell": {"a": 4.347, "c": 6.703}, "sites": [["Hf", "1a", 0, 0, 0], ["Zr", "1b", 0, 0, 0.5], ["Au", "2h", "1/3", "2/3", 0.2846], ["Ga", "2i", "2/3", "1/3", 0.2091]], "relaxed_in": "r²SCAN", "starting_structure": "a calculated one from the Open Quantum Materials Database"}, "values": {"plasma_frequency_eV": 2.47, "rms_fermi_velocity_1e5_m_per_s": 3.57, "resistivity_times_mean_free_path_1e-16_ohm_m2": 36.9, "lowest_plasma_frequency_eV": 2.12, "highest_plasma_frequency_eV": 2.63, "resistivity_times_mean_free_path_along_best_axis_1e-16_ohm_m2": 33.8, "resistivity_times_mean_free_path_along_worst_axis_1e-16_ohm_m2": 38.7}, "ground_state": {"method": "r²SCAN", "program": "dft", "energy_above_hull_meV_per_atom": 24, "magnetic_order": "none"}, "notes_on_the_results": {"notes": ["The plasma frequency is 2.63 eV in the ab plane and 2.12 along c, with a root mean square of 2.47. On their own k-mesh, these sums have 0.34 states per eV and atom at the Fermi level.", "The resistivity times λ is 38.7 × 10⁻¹⁶ Ω m² in the ab plane and 33.8 along c, with a harmonic mean of 36.9.", "The remaining notes are on the crystal's structure and ground state.", "The crystal lies 24 meV per atom above another structure of this formula, one from OQMD in space group P-6m2 too but with its atoms arranged differently."]}, "run_times": {"this_property": ["r²SCAN single point with band energies, 3 runs (6 atoms, 486 k-points): from 16 s (bands at 64 k-points) to 46 s (bands at 320 k-points) on 4 vCPUs (AMD EPYC), summing to 85 s.", "BoltzTraP2, band interpolation and Boltzmann transport, 2 runs (6 atoms, 3 bands): 4 s (64 irreducible k-points) and 5 s (162 irreducible k-points) on 4 vCPUs (AMD EPYC).", "Together these used 6.3 vCPU-minutes."]}}